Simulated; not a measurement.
{"formula": "FeNi5Ir2", "space_group": "Pbam", "property": "plasma frequency and Fermi velocity", "method": {"name": "r²SCAN", "program": "The DFT code and BoltzTraP2 26.3.1", "known_error": "In our tests on 28 metals, its plasma frequencies missed the measured ones by 13% in the median and were mostly too high, most of all in the magnets Fe and FeSn, at 1.7 and 2.6 times the measured."}, "notes": ["The sums over the Fermi surface are at 300 K, without spin–orbit coupling. The plasma frequency is Drude's, unscreened. All electrons are taken to have one mean free path λ, which isn't calculated. Correlations that make electrons heavier are left out.", "These are the figures of the magnetic order that is given, and can change much with that order.", "The remaining notes are on the crystal's structure and ground state.", "r²SCAN puts the magnetic metals Cr, Fe and Co too low in energy beside many of their compounds, so one that has been made can seem unstable, most of all where that element is among its competing phases.", "r²SCAN can give a metal moments that are too large, or that the real one lacks, and can choose the wrong order."], "caution": "Some of these results are doubtful; see the notes after them.", "structure": {"cell": {"a": 5.128, "b": 10.284, "c": 3.58}, "sites": [["Fe", "2a", 0, 0, 0], ["Ni", "2c", 0, 0.5, 0], ["Ni", "4g", 0.0095, 0.2478, 0], ["Ni", "4h", 0.2425, 0.6256, 0.5], ["Ir", "4h", 0.2461, 0.8741, 0.5]], "relaxed_in": "r²SCAN", "starting_structure": "a calculated one from the Alexandria database"}, "values": {"plasma_frequency_eV": 5.08, "rms_fermi_velocity_1e5_m_per_s": 3.58, "resistivity_times_mean_free_path_1e-16_ohm_m2": 8.62, "lowest_plasma_frequency_eV": 4.89, "highest_plasma_frequency_eV": 5.27, "resistivity_times_mean_free_path_along_best_axis_1e-16_ohm_m2": 7.66, "resistivity_times_mean_free_path_along_worst_axis_1e-16_ohm_m2": 9.92, "spin_polarisation_of_current_percent": 55}, "ground_state": {"method": "r²SCAN", "program": "dft", "energy_above_hull_meV_per_atom": 50, "magnetic_order": "ferromagnetic"}, "notes_on_the_results": {"notes": ["The plasma frequency is 5.27 eV along a, 5.06 along c and 4.89 along b, with a root mean square of 5.08.", "The resistivity times λ is 7.66 × 10⁻¹⁶ Ω m² along a, 8.56 along c and 9.92 along b, with a harmonic mean of 8.62.", "The mean plasma frequency is 4.46 eV for the majority spin and 2.42 eV for the minority spin, which add in squares. In these sums the two spins have 0.27 and 0.63 states per eV and atom, with root-mean-square velocities of 5.74 and 2.04 × 10⁵ m/s. With one relaxation time, the current's spin polarisation is 55%, in favour of the majority spin.", "A check of the slopes at some points suggests that the interpolation makes the plasma frequency about 5% too low."]}, "run_times": {"this_property": ["r²SCAN single point with band energies, 72 runs (16 atoms, 448 k-points, spin-polarised): from 47 s (bands at 206 k-points) to 2.5 min (bands at 241 k-points) on 16 vCPUs, summing to 2.0 h.", "BoltzTraP2, band interpolation and Boltzmann transport, 4 runs (16 atoms): from 14 s (33 bands, 198 irreducible k-points) to 24 s (34 bands, 1,235 irreducible k-points) on 4 vCPUs (AMD EPYC), summing to 81 s.", "BoltzTraP2, band interpolation and Boltzmann transport, 2 runs (16 atoms, 34 bands): 53 s (3,402 irreducible k-points) and 5.8 min (9,152 irreducible k-points) on 32 vCPUs (AMD EPYC).", "Together these used 35 vCPU-hours."]}}